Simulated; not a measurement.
{"series": "Core levels after adsorption of SiMe3(NHSiMe3) on bare silicides and aluminides", "what_changes": "the compound", "about": "These values are gathered from the members' own records, and the series may have further members that aren't given here. A pair of members is compared in the methods that have both. The methods disagree on it if two put it in opposite orders, each by more than any stated margin, and it's otherwise too close to tell if one is within that margin. Signs are counted likewise. A percentage is null where the mean size is within the margin. Agreement between methods doesn't show that they're right.", "quantities": [{"quantity": "Si 2p3/2 binding energy from the Fermi level, in eV", "methods_and_checks": ["Plane-wave PAW DFT in VASP 6.6.1, as the difference of total energies with and without a core hole, corrected on a surface for the hole's periodic images. Each functional takes the same structure, which r²SCAN+rVV10 in our DFT code relaxed, mostly from a learned potential's proposal. Each element's binding energies are tied to one measured line, so the functionals' agreement on their size shows little, and it's their changes between members that test them. The runs have a frozen core, and on our test molecules r²SCAN's 2p shifts of Al, Si, P and S were on average 6 to 7% larger than all-electron PySCF's, by up to 0.6 eV, and some metals' were off by as large a share or more. A small shift whose initial- and final-state parts nearly cancel can be off by a larger one. A member with unlike atoms of an element gives the sort that its note names. Unless the quantity names an element, that atom can be of another element from one member to the next, as the one that binds comes first. Outside metals each face has its own zero, its vacuum level, so a change of binding energy between faces includes that of their potentials, and spectra wouldn't show it as it stands. Members can differ in their site and coverage, and their own records have the known errors."], "members": [{"member": "bare C54-TiSi₂(001)", "note": "2p3/2 of Si in SiMe3(NHSiMe3), bonded to N and 3 C; its own record has a doubt; its sort is unchecked against measurements. With a hole in every cell the work function is under 2 eV, so the species probably draws too many electrons.", "r²SCAN": 101.7, "RPBE": 101.65, "PBEsol": 101.6}, {"member": "bare NiSi(010), in the setting Pnma, whose b is the shortest axis", "note": "2p3/2 of Si in SiMe3(NHSiMe3), bonded to 3 C and N; its sort is unchecked against measurements", "r²SCAN": 101.66, "RPBE": 101.62, "PBEsol": 101.56}, {"member": "bare RuAl(110)", "note": "2p3/2 of Si in SiMe3(NHSiMe3), bonded to N and 3 C; its own record has a doubt; its sort is unchecked against measurements. With a hole in every cell the work function is under 2 eV, so the species probably draws too many electrons.", "r²SCAN": 100.74, "RPBE": 100.72, "PBEsol": 100.67}], "agreement": {"margin": 0.1, "all methods": {"on_each_member's_sign": {"agree": 3, "disagree": 0}, "on_each_pair's_order": {"agree": 2, "disagree": 0, "too_close_to_tell": 1}}, "RPBE against r²SCAN": {"on_each_member's_sign": {"agree": 3, "disagree": 0}, "on_each_pair's_order": {"agree": 2, "disagree": 0, "too_close_to_tell": 1}, "mean_difference": -0.0367, "mean_absolute_difference_as_percent_of_the_mean_size": 0.0, "mean_absolute_difference_in_changes_between_members_as_percent_of_their_mean_size": 3.1}, "PBEsol against r²SCAN": {"on_each_member's_sign": {"agree": 3, "disagree": 0}, "on_each_pair's_order": {"agree": 2, "disagree": 0, "too_close_to_tell": 1}, "mean_difference": -0.09, "mean_absolute_difference_as_percent_of_the_mean_size": 0.1, "mean_absolute_difference_in_changes_between_members_as_percent_of_their_mean_size": 3.1}}}, {"quantity": "shift from free SiMe3(NHSiMe3)'s Si bonded to N and 3 C, in eV", "methods_and_checks": ["Plane-wave PAW DFT in VASP 6.6.1, as the difference of total energies with and without a core hole, corrected on a surface for the hole's periodic images. Each functional takes the same structure, which r²SCAN+rVV10 in our DFT code relaxed, mostly from a learned potential's proposal. Each element's binding energies are tied to one measured line, so the functionals' agreement on their size shows little, and it's their changes between members that test them. The runs have a frozen core, and on our test molecules r²SCAN's 2p shifts of Al, Si, P and S were on average 6 to 7% larger than all-electron PySCF's, by up to 0.6 eV, and some metals' were off by as large a share or more. A small shift whose initial- and final-state parts nearly cancel can be off by a larger one. A member with unlike atoms of an element gives the sort that its note names. Unless the quantity names an element, that atom can be of another element from one member to the next, as the one that binds comes first. Outside metals each face has its own zero, its vacuum level, so a change of binding energy between faces includes that of their potentials, and spectra wouldn't show it as it stands. Members can differ in their site and coverage, and their own records have the known errors."], "members": [{"member": "bare C54-TiSi₂(001)", "note": "2p3/2 of Si in SiMe3(NHSiMe3), bonded to N and 3 C; counted from free SiMe3(NHSiMe3)'s Si bonded to N and 3 C; its own record has a doubt; its sort is unchecked against measurements. With a hole in every cell the work function is under 2 eV, so the species probably draws too many electrons.", "r²SCAN": -0.43, "RPBE": -0.49, "PBEsol": -0.45}, {"member": "bare NiSi(010), in the setting Pnma, whose b is the shortest axis", "note": "2p3/2 of Si in SiMe3(NHSiMe3), bonded to 3 C and N; counted from free SiMe3(NHSiMe3)'s Si bonded to N and 3 C; its sort is unchecked against measurements", "r²SCAN": 0.48, "RPBE": 0.35, "PBEsol": 0.4}, {"member": "bare RuAl(110)", "note": "2p3/2 of Si in SiMe3(NHSiMe3), bonded to N and 3 C; counted from free SiMe3(NHSiMe3)'s Si bonded to N and 3 C; its own record has a doubt; its sort is unchecked against measurements. With a hole in every cell the work function is under 2 eV, so the species probably draws too many electrons.", "r²SCAN": -0.41, "RPBE": -0.5, "PBEsol": -0.42}], "agreement": {"margin": 0.1, "all methods": {"on_each_member's_sign": {"agree": 3, "disagree": 0}, "on_each_pair's_order": {"agree": 2, "disagree": 0, "too_close_to_tell": 1}}, "RPBE against r²SCAN": {"on_each_member's_sign": {"agree": 3, "disagree": 0}, "on_each_pair's_order": {"agree": 2, "disagree": 0, "too_close_to_tell": 1}, "mean_difference": -0.0933, "mean_absolute_difference_as_percent_of_the_mean_size": 21.2, "mean_absolute_difference_in_changes_between_members_as_percent_of_their_mean_size": 7.7}, "PBEsol against r²SCAN": {"on_each_member's_sign": {"agree": 3, "disagree": 0}, "on_each_pair's_order": {"agree": 2, "disagree": 0, "too_close_to_tell": 1}, "mean_difference": -0.0367, "mean_absolute_difference_as_percent_of_the_mean_size": 8.3, "mean_absolute_difference_in_changes_between_members_as_percent_of_their_mean_size": 7.7}}}, {"quantity": "C 1s binding energy from the Fermi level, in eV", "methods_and_checks": ["Plane-wave PAW DFT in VASP 6.6.1, as the difference of total energies with and without a core hole, corrected on a surface for the hole's periodic images. Each functional takes the same structure, which r²SCAN+rVV10 in our DFT code relaxed, mostly from a learned potential's proposal. Each element's binding energies are tied to one measured line, so the functionals' agreement on their size shows little, and it's their changes between members that test them. The runs have a frozen core, and on our test molecules r²SCAN's 2p shifts of Al, Si, P and S were on average 6 to 7% larger than all-electron PySCF's, by up to 0.6 eV, and some metals' were off by as large a share or more. A small shift whose initial- and final-state parts nearly cancel can be off by a larger one. A member with unlike atoms of an element gives the sort that its note names. Unless the quantity names an element, that atom can be of another element from one member to the next, as the one that binds comes first. Outside metals each face has its own zero, its vacuum level, so a change of binding energy between faces includes that of their potentials, and spectra wouldn't show it as it stands. Members can differ in their site and coverage, and their own records have the known errors."], "members": [{"member": "bare C54-TiSi₂(001)", "note": "1s of C in SiMe3(NHSiMe3), bonded to 3 H and Si, and to Ti of the surface; its sort is unchecked against measurements", "r²SCAN": 284.67, "RPBE": 284.64, "PBEsol": 284.63}, {"member": "bare NiSi(010), in the setting Pnma, whose b is the shortest axis", "note": "1s of C in SiMe3(NHSiMe3), bonded to 3 H and Si; its sort is unchecked against measurements", "r²SCAN": 284.09, "RPBE": 284.11, "PBEsol": 284.09}, {"member": "bare RuAl(110)", "note": "1s of C in SiMe3(NHSiMe3), bonded to 3 H and Si; its own record has a doubt; its sort is unchecked against measurements. With a hole in every cell the work function is under 2 eV, so the species probably draws too many electrons.", "r²SCAN": 284.98, "RPBE": 284.92, "PBEsol": 284.91}], "agreement": {"margin": 0.1, "all methods": {"on_each_member's_sign": {"agree": 3, "disagree": 0}, "on_each_pair's_order": {"agree": 3, "disagree": 0}}, "RPBE against r²SCAN": {"on_each_member's_sign": {"agree": 3, "disagree": 0}, "on_each_pair's_order": {"agree": 3, "disagree": 0}, "mean_difference": -0.0233, "mean_absolute_difference_as_percent_of_the_mean_size": 0.0, "mean_absolute_difference_in_changes_between_members_as_percent_of_their_mean_size": 9.0}, "PBEsol against r²SCAN": {"on_each_member's_sign": {"agree": 3, "disagree": 0}, "on_each_pair's_order": {"agree": 3, "disagree": 0}, "mean_difference": -0.0367, "mean_absolute_difference_as_percent_of_the_mean_size": 0.0, "mean_absolute_difference_in_changes_between_members_as_percent_of_their_mean_size": 7.9}}}, {"quantity": "shift from free SiMe3(NHSiMe3)'s C bonded to 3 H and Si, in eV", "methods_and_checks": ["Plane-wave PAW DFT in VASP 6.6.1, as the difference of total energies with and without a core hole, corrected on a surface for the hole's periodic images. Each functional takes the same structure, which r²SCAN+rVV10 in our DFT code relaxed, mostly from a learned potential's proposal. Each element's binding energies are tied to one measured line, so the functionals' agreement on their size shows little, and it's their changes between members that test them. The runs have a frozen core, and on our test molecules r²SCAN's 2p shifts of Al, Si, P and S were on average 6 to 7% larger than all-electron PySCF's, by up to 0.6 eV, and some metals' were off by as large a share or more. A small shift whose initial- and final-state parts nearly cancel can be off by a larger one. A member with unlike atoms of an element gives the sort that its note names. Unless the quantity names an element, that atom can be of another element from one member to the next, as the one that binds comes first. Outside metals each face has its own zero, its vacuum level, so a change of binding energy between faces includes that of their potentials, and spectra wouldn't show it as it stands. Members can differ in their site and coverage, and their own records have the known errors."], "members": [{"member": "bare C54-TiSi₂(001)", "note": "1s of C in SiMe3(NHSiMe3), bonded to 3 H and Si, and to Ti of the surface; counted from free SiMe3(NHSiMe3)'s C bonded to 3 H and Si; its sort is unchecked against measurements", "r²SCAN": -1.16, "RPBE": -1.25, "PBEsol": -1.17}, {"member": "bare NiSi(010), in the setting Pnma, whose b is the shortest axis", "note": "1s of C in SiMe3(NHSiMe3), bonded to 3 H and Si; counted from free SiMe3(NHSiMe3)'s C bonded to 3 H and Si; its sort is unchecked against measurements", "r²SCAN": -0.78, "RPBE": -0.91, "PBEsol": -0.82}, {"member": "bare RuAl(110)", "note": "1s of C in SiMe3(NHSiMe3), bonded to 3 H and Si; counted from free SiMe3(NHSiMe3)'s C bonded to 3 H and Si; its own record has a doubt; its sort is unchecked against measurements. With a hole in every cell the work function is under 2 eV, so the species probably draws too many electrons.", "r²SCAN": 0.14, "RPBE": -0.05, "PBEsol": 0.07}], "agreement": {"margin": 0.1, "all methods": {"on_each_member's_sign": {"agree": 2, "disagree": 0, "too_close_to_tell": 1}, "on_each_pair's_order": {"agree": 3, "disagree": 0}}, "RPBE against r²SCAN": {"on_each_member's_sign": {"agree": 2, "disagree": 0, "too_close_to_tell": 1}, "on_each_pair's_order": {"agree": 3, "disagree": 0}, "mean_difference": -0.137, "mean_absolute_difference_as_percent_of_the_mean_size": 19.7, "mean_absolute_difference_in_changes_between_members_as_percent_of_their_mean_size": 7.7}, "PBEsol against r²SCAN": {"on_each_member's_sign": {"agree": 2, "disagree": 0, "too_close_to_tell": 1}, "on_each_pair's_order": {"agree": 3, "disagree": 0}, "mean_difference": -0.04, "mean_absolute_difference_as_percent_of_the_mean_size": 5.8, "mean_absolute_difference_in_changes_between_members_as_percent_of_their_mean_size": 4.6}}}, {"quantity": "N 1s binding energy from the Fermi level, in eV", "methods_and_checks": ["Plane-wave PAW DFT in VASP 6.6.1, as the difference of total energies with and without a core hole, corrected on a surface for the hole's periodic images. Each functional takes the same structure, which r²SCAN+rVV10 in our DFT code relaxed, mostly from a learned potential's proposal. Each element's binding energies are tied to one measured line, so the functionals' agreement on their size shows little, and it's their changes between members that test them. The runs have a frozen core, and on our test molecules r²SCAN's 2p shifts of Al, Si, P and S were on average 6 to 7% larger than all-electron PySCF's, by up to 0.6 eV, and some metals' were off by as large a share or more. A small shift whose initial- and final-state parts nearly cancel can be off by a larger one. A member with unlike atoms of an element gives the sort that its note names. Unless the quantity names an element, that atom can be of another element from one member to the next, as the one that binds comes first. Outside metals each face has its own zero, its vacuum level, so a change of binding energy between faces includes that of their potentials, and spectra wouldn't show it as it stands. Members can differ in their site and coverage, and their own records have the known errors."], "members": [{"member": "bare C54-TiSi₂(001)", "note": "1s of N in SiMe3(NHSiMe3), bonded to H and 2 Si; its own record has a doubt; its sort is unchecked against measurements. With a hole in every cell the work function is under 2 eV, so the species probably draws too many electrons.", "r²SCAN": 398.8, "RPBE": 398.76, "PBEsol": 398.78}, {"member": "bare NiSi(010), in the setting Pnma, whose b is the shortest axis", "note": "1s of N in SiMe3(NHSiMe3), bonded to H and 2 Si, and to Si of the surface; its sort is unchecked against measurements", "r²SCAN": 399.51, "RPBE": 399.45, "PBEsol": 399.49}, {"member": "bare RuAl(110)", "note": "1s of N in SiMe3(NHSiMe3), bonded to H and 2 Si; its sort is unchecked against measurements", "r²SCAN": 397.78, "RPBE": 397.76, "PBEsol": 397.8}], "agreement": {"margin": 0.1, "all methods": {"on_each_member's_sign": {"agree": 3, "disagree": 0}, "on_each_pair's_order": {"agree": 3, "disagree": 0}}, "RPBE against r²SCAN": {"on_each_member's_sign": {"agree": 3, "disagree": 0}, "on_each_pair's_order": {"agree": 3, "disagree": 0}, "mean_difference": -0.04, "mean_absolute_difference_as_percent_of_the_mean_size": 0.0, "mean_absolute_difference_in_changes_between_members_as_percent_of_their_mean_size": 2.3}, "PBEsol against r²SCAN": {"on_each_member's_sign": {"agree": 3, "disagree": 0}, "on_each_pair's_order": {"agree": 3, "disagree": 0}, "mean_difference": -0.00667, "mean_absolute_difference_as_percent_of_the_mean_size": 0.0, "mean_absolute_difference_in_changes_between_members_as_percent_of_their_mean_size": 2.3}}}, {"quantity": "shift from free SiMe3(NHSiMe3)'s N bonded to H and 2 Si, in eV", "methods_and_checks": ["Plane-wave PAW DFT in VASP 6.6.1, as the difference of total energies with and without a core hole, corrected on a surface for the hole's periodic images. Each functional takes the same structure, which r²SCAN+rVV10 in our DFT code relaxed, mostly from a learned potential's proposal. Each element's binding energies are tied to one measured line, so the functionals' agreement on their size shows little, and it's their changes between members that test them. The runs have a frozen core, and on our test molecules r²SCAN's 2p shifts of Al, Si, P and S were on average 6 to 7% larger than all-electron PySCF's, by up to 0.6 eV, and some metals' were off by as large a share or more. A small shift whose initial- and final-state parts nearly cancel can be off by a larger one. A member with unlike atoms of an element gives the sort that its note names. Unless the quantity names an element, that atom can be of another element from one member to the next, as the one that binds comes first. Outside metals each face has its own zero, its vacuum level, so a change of binding energy between faces includes that of their potentials, and spectra wouldn't show it as it stands. Members can differ in their site and coverage, and their own records have the known errors."], "members": [{"member": "bare C54-TiSi₂(001)", "note": "1s of N in SiMe3(NHSiMe3), bonded to H and 2 Si; counted from free SiMe3(NHSiMe3)'s N bonded to H and 2 Si; its own record has a doubt; its sort is unchecked against measurements. With a hole in every cell the work function is under 2 eV, so the species probably draws too many electrons.", "r²SCAN": -0.55, "RPBE": -0.6, "PBEsol": -0.57}, {"member": "bare NiSi(010), in the setting Pnma, whose b is the shortest axis", "note": "1s of N in SiMe3(NHSiMe3), bonded to H and 2 Si, and to Si of the surface; counted from free SiMe3(NHSiMe3)'s N bonded to H and 2 Si; its sort is unchecked against measurements", "r²SCAN": 1.12, "RPBE": 0.96, "PBEsol": 1.02}, {"member": "bare RuAl(110)", "note": "1s of N in SiMe3(NHSiMe3), bonded to H and 2 Si; counted from free SiMe3(NHSiMe3)'s N bonded to H and 2 Si; its sort is unchecked against measurements", "r²SCAN": -0.58, "RPBE": -0.68, "PBEsol": -0.6}], "agreement": {"margin": 0.1, "all methods": {"on_each_member's_sign": {"agree": 3, "disagree": 0}, "on_each_pair's_order": {"agree": 2, "disagree": 0, "too_close_to_tell": 1}}, "RPBE against r²SCAN": {"on_each_member's_sign": {"agree": 3, "disagree": 0}, "on_each_pair's_order": {"agree": 2, "disagree": 0, "too_close_to_tell": 1}, "mean_difference": -0.103, "mean_absolute_difference_as_percent_of_the_mean_size": 13.8, "mean_absolute_difference_in_changes_between_members_as_percent_of_their_mean_size": 6.5}, "PBEsol against r²SCAN": {"on_each_member's_sign": {"agree": 3, "disagree": 0}, "on_each_pair's_order": {"agree": 2, "disagree": 0, "too_close_to_tell": 1}, "mean_difference": -0.0467, "mean_absolute_difference_as_percent_of_the_mean_size": 6.2, "mean_absolute_difference_in_changes_between_members_as_percent_of_their_mean_size": 4.7}}}, {"quantity": "shift from the substrate's own line, of a surface atom that the species has changed, in eV", "methods_and_checks": ["Plane-wave PAW DFT in VASP 6.6.1, as the difference of total energies with and without a core hole, corrected on a surface for the hole's periodic images. Each functional takes the same structure, which r²SCAN+rVV10 in our DFT code relaxed, mostly from a learned potential's proposal. Each element's binding energies are tied to one measured line, so the functionals' agreement on their size shows little, and it's their changes between members that test them. The runs have a frozen core, and on our test molecules r²SCAN's 2p shifts of Al, Si, P and S were on average 6 to 7% larger than all-electron PySCF's, by up to 0.6 eV, and some metals' were off by as large a share or more. A small shift whose initial- and final-state parts nearly cancel can be off by a larger one. A member with unlike atoms of an element gives the sort that its note names. Unless the quantity names an element, that atom can be of another element from one member to the next, as the one that binds comes first. Outside metals each face has its own zero, its vacuum level, so a change of binding energy between faces includes that of their potentials, and spectra wouldn't show it as it stands. Members can differ in their site and coverage, and their own records have the known errors."], "members": [{"member": "bare C54-TiSi₂(001)", "note": "2p3/2 of surface Ti bonded to 7 Si, and to C of the species; its sort is unchecked against measurements", "r²SCAN": 0.57, "RPBE": 0.52, "PBEsol": 0.53}, {"member": "bare NiSi(010), in the setting Pnma, whose b is the shortest axis", "note": "2p3/2 of surface Si bonded to 4 Ni and Si, and to N of the species; its sort is unchecked against measurements", "r²SCAN": 0.42, "RPBE": 0.35, "PBEsol": 0.38}, {"member": "bare RuAl(110)", "note": "3d5/2 of surface Ru bonded to H, 6 Al and 4 Ru; its sort is unchecked against measurements", "r²SCAN": -0.06, "RPBE": -0.07, "PBEsol": -0.05}], "agreement": {"margin": 0.1, "all methods": {"on_each_member's_sign": {"agree": 2, "disagree": 0, "too_close_to_tell": 1}, "on_each_pair's_order": {"agree": 3, "disagree": 0}}, "RPBE against r²SCAN": {"on_each_member's_sign": {"agree": 2, "disagree": 0, "too_close_to_tell": 1}, "on_each_pair's_order": {"agree": 3, "disagree": 0}, "mean_difference": -0.0433, "mean_absolute_difference_as_percent_of_the_mean_size": 12.4, "mean_absolute_difference_in_changes_between_members_as_percent_of_their_mean_size": 9.5}, "PBEsol against r²SCAN": {"on_each_member's_sign": {"agree": 2, "disagree": 0, "too_close_to_tell": 1}, "on_each_pair's_order": {"agree": 3, "disagree": 0}, "mean_difference": -0.0233, "mean_absolute_difference_as_percent_of_the_mean_size": 8.6, "mean_absolute_difference_in_changes_between_members_as_percent_of_their_mean_size": 7.9}}}]}